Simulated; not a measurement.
{"material": "amorphous Ti₀.₆Ba₀.₄O₁.₆ on GaN", "family": "amorphous insulators on GaN and silicon carbide", "design": {"channel": "GaN", "host": "Ti", "guest": "Ba", "share": 0.4, "nitrogen": 0}, "what": "one periodic stack of amorphous Ti₀.₆Ba₀.₄O₁.₆ and GaN(0001), with two interfaces", "formula": "Ba16Ga120Ti24H18N120O73", "method": "Quenched from the melt with the learned potential PET-MAD, and partly relaxed in r²SCAN with the channel's inner planes held. The barriers use this stack's line-up, HSE06 edges for the channel, and dielectric-dependent PBE0 edges for the vibrating glass. The channel is two mirrored halves, whose backs are capped with hydrogen and face each other across a gap.", "check_against_measurements": {"summary": "Barriers for holes were compared with 18 photoemission values from three groups, mostly of simple oxides on GaN. A change of insulator within one group's values was 0.63 eV off, against 1.03 eV for predicting no change, but among the metal oxides alone it was hardly better than predicting no change. Barriers for electrons failed the same check (1.6 eV off, no better than no change), and oxynitrides, the interface's own dipole and the other properties are unchecked.", "properties": {"barrier for holes": {"bar": "missed, with an error in a change of 0.63 eV, where 0.5 was allowed and predicting no change gives 1.03", "least_change_taken_as_resolved": "0.65 eV"}}, "failed": {"barrier for electrons": "an error in a change of 1.63 eV, against a bar of 0.50 and 1.60 for predicting no change"}}, "known_limit": "Against 12 measured cases on GaN and SiC, ten of this method's conduction edges were within about 0.8 eV, as often high as low. MgO's was about 3 eV too low, and that of an oxide of Al and Ti 1.5 eV too high. So a change in the barrier for electrons between insulators was no better than predicting none.", "caveats": ["By our own rule, a cell is partly crystallised if its cations' strongest Bragg peak is over half a perfect crystal's. Glassy ones have 0.15 to 0.4 of it, and some lie between.", "The hybrid's gaps of these glasses can miss those of real films by about 2 eV either way. Silica's is 9.9 eV against a measured 8.9 (Afanas'ev and Stesmans, 2000), and MgO's barriers on GaN are 2.3 eV for holes and 0.1 for electrons, against a measured 1.2 and 2.8 (Supardan and colleagues, 2019)."], "against_photoemission": "This very pair wasn't compared. In the check's TiO₂ on GaN, the insulator's conduction edge over the channel's valence edge is 0.53 eV above one group's measured value, and the barrier for holes is 0.34 eV above one group's measured value. This design may miss by another amount.", "quench_ps": 13.8, "partly_crystallised": false, "strongest_bragg_peak_of_the_cations": 0.256, "barriers_ev": {"electrons": 1.348, "holes": 1.205}, "r2scan_gap_at_one_k_point_ev": 2.274, "largest_force_left_ev_angstrom": 0.117, "structure_from_learned_potential": {"lattice_angstrom": [[9.567, 5.524, 0.0], [-9.567, 5.524, 0.0], [0.0, 0.0, 47.94]], "sites_fractional": [["Ga", 0.9981, 0.4996, 0.5833], ["Ga", 0.1652, 0.8397, 0.581], ["Ga", 0.9976, 0.0003, 0.586], ["Ga", 0.1598, 0.3255, 0.5873], ["Ga", 0.3346, 0.667, 0.5843], ["Ga", 0.3351, 0.1707, 0.5843], ["Ga", 0.4974, 0.4995, 0.5873], ["Ga", 0.6665, 0.832, 0.5874], ["Ga", 0.4936, 0.9952, 0.5843], ["Ga", 0.6656, 0.3324, 0.5865], ["Ga", 0.8311, 0.6637, 0.5849], ["Ga", 0.829, 0.1638, 0.5845], ["N", 0.1673, 0.6701, 0.5711], ["N", 0.3338, 0.0036, 0.5703], ["N", 0.1647, 0.1652, 0.5715], ["N", 0.3278, 0.4949, 0.5734], ["N", 0.5015, 0.8323, 0.572], ["N", 0.502, 0.3367, 0.5726], ["N", 0.6633, 0.6647, 0.5721], ["N", 0.8316, 0.9984, 0.5724], ["N", 0.6631, 0.1645, 0.5719], ["N", 0.8302, 0.497, 0.5715], ["N", 0.9943, 0.8328, 0.5713], ["N", 0.997, 0.3312, 0.5722], ["Ga", 0.1671, 0.6669, 0.5305], ["Ga", 0.3343, 0.0013, 0.5302], ["Ga", 0.1662, 0.1665, 0.5312], ["Ga", 0.3327, 0.4985, 0.5319], ["Ga", 0.5011, 0.8333, 0.5312], ["Ga", 0.5009, 0.3345, 0.5316], ["Ga", 0.6657, 0.6664, 0.5317], ["Ga", 0.8329, 0.9991, 0.5315], ["Ga", 0.6664, 0.1669, 0.5312], ["Ga", 0.8323, 0.4994, 0.531], ["Ga", 0.9982, 0.8334, 0.5307], ["Ga", 0.0001, 0.3327, 0.5312], ["N", 0.0, 0.5, 0.5177], ["N", 0.1667, 0.8333, 0.5177], ["N", 0.0, 0.0, 0.5177], ["N", 0.1667, 0.3333, 0.5177], ["N", 0.3333, 0.6667, 0.5177], ["N", 0.3333, 0.1667, 0.5177], ["N", 0.5, 0.5, 0.5177], ["N", 0.6667, 0.8333, 0.5177], ["N", 0.5, 0.0, 0.5177], ["N", 0.6667, 0.3333, 0.5177], ["N", 0.8333, 0.6667, 0.5177], ["N", 0.8333, 0.1667, 0.5177], ["Ga", 0.0, 0.5, 0.4769], ["Ga", 0.1667, 0.8333, 0.4769], ["Ga", 0.0, 0.0, 0.4769], ["Ga", 0.1667, 0.3333, 0.4769], ["Ga", 0.3333, 0.6667, 0.4769], ["Ga", 0.3333, 0.1667, 0.4769], ["Ga", 0.5, 0.5, 0.4769], ["Ga", 0.6667, 0.8333, 0.4769], ["Ga", 0.5, 0.0, 0.4769], ["Ga", 0.6667, 0.3333, 0.4769], ["Ga", 0.8333, 0.6667, 0.4769], ["Ga", 0.8333, 0.1667, 0.4769], ["N", 0.1667, 0.6667, 0.4636], ["N", 0.3333, 1.0, 0.4636], ["N", 0.1667, 0.1667, 0.4636], ["N", 0.3333, 0.5, 0.4636], ["N", 0.5, 0.8333, 0.4636], ["N", 0.5, 0.3333, 0.4636], ["N", 0.6667, 0.6667, 0.4636], ["N", 0.8333, 1.0, 0.4636], ["N", 0.6667, 0.1667, 0.4636], ["N", 0.8333, 0.5, 0.4636], ["N", 0.0, 0.8333, 0.4636], ["N", 1.0, 0.3333, 0.4636], ["Ga", 0.1667, 0.6667, 0.4227], ["Ga", 0.3333, 1.0, 0.4227], ["Ga", 0.1667, 0.1667, 0.4227], ["Ga", 0.3333, 0.5, 0.4227], ["Ga", 0.5, 0.8333, 0.4227], ["Ga", 0.5, 0.3333, 0.4227], ["Ga", 0.6667, 0.6667, 0.4227], ["Ga", 0.8333, 1.0, 0.4227], ["Ga", 0.6667, 0.1667, 0.4227], ["Ga", 0.8333, 0.5, 0.4227], ["Ga", 0.0, 0.8333, 0.4227], ["Ga", 1.0, 0.3333, 0.4227], ["N", 0.0, 0.5, 0.4094], ["N", 0.1667, 0.8333, 0.4094], ["N", 0.0, 0.0, 0.4094], ["N", 0.1667, 0.3333, 0.4094], ["N", 0.3333, 0.6667, 0.4094], ["N", 0.3333, 0.1667, 0.4094], ["N", 0.5, 0.5, 0.4094], ["N", 0.6667, 0.8333, 0.4094], ["N", 0.5, 0.0, 0.4094], ["N", 0.6667, 0.3333, 0.4094], ["N", 0.8333, 0.6667, 0.4094], ["N", 0.8333, 0.1667, 0.4094], ["Ga", 0.0, 0.5, 0.3686], ["Ga", 0.1667, 0.8333, 0.3686], ["Ga", 0.0, 0.0, 0.3686], ["Ga", 0.1667, 0.3333, 0.3686], ["Ga", 0.3333, 0.6667, 0.3686], ["Ga", 0.3333, 0.1667, 0.3686], ["Ga", 0.5, 0.5, 0.3686], ["Ga", 0.6667, 0.8333, 0.3686], ["Ga", 0.5, 0.0, 0.3686], ["Ga", 0.6667, 0.3333, 0.3686], ["Ga", 0.8333, 0.6667, 0.3686], ["Ga", 0.8333, 0.1667, 0.3686], ["N", 0.1667, 0.6667, 0.3552], ["N", 0.3333, 1.0, 0.3552], ["N", 0.1667, 0.1667, 0.3552], ["N", 0.3333, 0.5, 0.3552], ["N", 0.5, 0.8333, 0.3552], ["N", 0.5, 0.3333, 0.3552], ["N", 0.6667, 0.6667, 0.3552], ["N", 0.8333, 1.0, 0.3552], ["N", 0.6667, 0.1667, 0.3552], ["N", 0.8333, 0.5, 0.3552], ["N", 0.0, 0.8333, 0.3552], ["N", 1.0, 0.3333, 0.3552], ["H", 0.3333, 1.0, 0.3339], ["H", 0.1667, 0.1667, 0.3339], ["H", 0.3333, 0.5, 0.3339], ["H", 0.5, 0.8333, 0.3339], ["H", 0.6667, 0.6667, 0.3339], ["H", 0.6667, 0.1667, 0.3339], ["H", 0.8333, 0.5, 0.3339], ["H", 0.0, 0.8333, 0.3339], ["H", 1.0, 0.3333, 0.3339], ["Ga", 0.0047, 0.5035, 0.0018], ["Ga", 0.1699, 0.8368, 0.0007], ["Ga", 0.0017, 0.0048, 0.9996], ["Ga", 0.1731, 0.3402, 0.9997], ["Ga", 0.3357, 0.672, 0.0009], ["Ga", 0.3394, 0.1708, 0.9998], ["Ga", 0.5102, 0.5039, 0.9982], ["Ga", 0.6672, 0.8338, 0.0035], ["Ga", 0.5064, 0.0034, 0.0012], ["Ga", 0.6745, 0.3388, 0.9979], ["Ga", 0.8386, 0.6698, 0.0021], ["Ga", 0.8423, 0.1755, 0.9993], ["N", 0.1694, 0.6716, 0.0144], ["N", 0.3381, 0.0038, 0.0138], ["N", 0.1702, 0.1703, 0.012], ["N", 0.3428, 0.5054, 0.0125], ["N", 0.5019, 0.836, 0.0144], ["N", 0.5066, 0.3357, 0.0126], ["N", 0.6706, 0.6678, 0.0146], ["N", 0.8357, 0.0055, 0.0134], ["N", 0.6737, 0.1725, 0.0124], ["N", 0.8372, 0.5029, 0.0139], ["N", 0.0045, 0.8402, 0.0135], ["N", 0.0073, 0.3375, 0.0143], ["Ga", 0.167, 0.6674, 0.0546], ["Ga", 0.3339, 0.0006, 0.0542], ["Ga", 0.1673, 0.1672, 0.0536], ["Ga", 0.3352, 0.5006, 0.0536], ["Ga", 0.4996, 0.8335, 0.0549], ["Ga", 0.5014, 0.3339, 0.0535], ["Ga", 0.6664, 0.6656, 0.0548], ["Ga", 0.8343, 0.0016, 0.0543], ["Ga", 0.6681, 0.1682, 0.0536], ["Ga", 0.8333, 0.4997, 0.0544], ["Ga", 0.0009, 0.8346, 0.0543], ["Ga", 0.001, 0.3335, 0.0545], ["N", 0.0, 0.5, 0.0675], ["N", 0.1667, 0.8333, 0.0675], ["N", 0.0, 0.0, 0.0675], ["N", 0.1667, 0.3333, 0.0675], ["N", 0.3333, 0.6667, 0.0675], ["N", 0.3333, 0.1667, 0.0675], ["N", 0.5, 0.5, 0.0675], ["N", 0.6667, 0.8333, 0.0675], ["N", 0.5, 0.0, 0.0675], ["N", 0.6667, 0.3333, 0.0675], ["N", 0.8333, 0.6667, 0.0675], ["N", 0.8333, 0.1667, 0.0675], ["Ga", 0.0, 0.5, 0.1083], ["Ga", 0.1667, 0.8333, 0.1083], ["Ga", 0.0, 0.0, 0.1083], ["Ga", 0.1667, 0.3333, 0.1083], ["Ga", 0.3333, 0.6667, 0.1083], ["Ga", 0.3333, 0.1667, 0.1083], ["Ga", 0.5, 0.5, 0.1083], ["Ga", 0.6667, 0.8333, 0.1083], ["Ga", 0.5, 0.0, 0.1083], ["Ga", 0.6667, 0.3333, 0.1083], ["Ga", 0.8333, 0.6667, 0.1083], ["Ga", 0.8333, 0.1667, 0.1083], ["N", 0.1667, 0.6667, 0.1217], ["N", 0.3333, 1.0, 0.1217], ["N", 0.1667, 0.1667, 0.1217], ["N", 0.3333, 0.5, 0.1217], ["N", 0.5, 0.8333, 0.1217], ["N", 0.5, 0.3333, 0.1217], ["N", 0.6667, 0.6667, 0.1217], ["N", 0.8333, 1.0, 0.1217], ["N", 0.6667, 0.1667, 0.1217], ["N", 0.8333, 0.5, 0.1217], ["N", 0.0, 0.8333, 0.1217], ["N", 1.0, 0.3333, 0.1217], ["Ga", 0.1667, 0.6667, 0.1625], ["Ga", 0.3333, 1.0, 0.1625], ["Ga", 0.1667, 0.1667, 0.1625], ["Ga", 0.3333, 0.5, 0.1625], ["Ga", 0.5, 0.8333, 0.1625], ["Ga", 0.5, 0.3333, 0.1625], ["Ga", 0.6667, 0.6667, 0.1625], ["Ga", 0.8333, 1.0, 0.1625], ["Ga", 0.6667, 0.1667, 0.1625], ["Ga", 0.8333, 0.5, 0.1625], ["Ga", 0.0, 0.8333, 0.1625], ["Ga", 1.0, 0.3333, 0.1625], ["N", 0.0, 0.5, 0.1759], ["N", 0.1667, 0.8333, 0.1759], ["N", 0.0, 0.0, 0.1759], ["N", 0.1667, 0.3333, 0.1759], ["N", 0.3333, 0.6667, 0.1759], ["N", 0.3333, 0.1667, 0.1759], ["N", 0.5, 0.5, 0.1759], ["N", 0.6667, 0.8333, 0.1759], ["N", 0.5, 0.0, 0.1759], ["N", 0.6667, 0.3333, 0.1759], ["N", 0.8333, 0.6667, 0.1759], ["N", 0.8333, 0.1667, 0.1759], ["Ga", 0.0, 0.5, 0.2167], ["Ga", 0.1667, 0.8333, 0.2167], ["Ga", 0.0, 0.0, 0.2167], ["Ga", 0.1667, 0.3333, 0.2167], ["Ga", 0.3333, 0.6667, 0.2167], ["Ga", 0.3333, 0.1667, 0.2167], ["Ga", 0.5, 0.5, 0.2167], ["Ga", 0.6667, 0.8333, 0.2167], ["Ga", 0.5, 0.0, 0.2167], ["Ga", 0.6667, 0.3333, 0.2167], ["Ga", 0.8333, 0.6667, 0.2167], ["Ga", 0.8333, 0.1667, 0.2167], ["N", 0.1667, 0.6667, 0.2301], ["N", 0.3333, 1.0, 0.2301], ["N", 0.1667, 0.1667, 0.2301], ["N", 0.3333, 0.5, 0.2301], ["N", 0.5, 0.8333, 0.2301], ["N", 0.5, 0.3333, 0.2301], ["N", 0.6667, 0.6667, 0.2301], ["N", 0.8333, 1.0, 0.2301], ["N", 0.6667, 0.1667, 0.2301], ["N", 0.8333, 0.5, 0.2301], ["N", 0.0, 0.8333, 0.2301], ["N", 1.0, 0.3333, 0.2301], ["H", 0.3333, 1.0, 0.2513], ["H", 0.1667, 0.1667, 0.2513], ["H", 0.3333, 0.5, 0.2513], ["H", 0.5, 0.8333, 0.2513], ["H", 0.6667, 0.6667, 0.2513], ["H", 0.6667, 0.1667, 0.2513], ["H", 0.8333, 0.5, 0.2513], ["H", 0.0, 0.8333, 0.2513], ["H", 1.0, 0.3333, 0.2513], ["O", 0.9974, 0.6194, 0.8439], ["O", 0.1089, 0.7084, 0.7844], ["O", 0.8073, 0.1429, 0.6239], ["Ti", 0.6867, 0.5015, 0.9372], ["O", 0.1075, 0.1333, 0.791], ["O", 0.5622, 0.7, 0.8135], ["O", 0.4962, 0.9925, 0.9627], ["Ti", 0.1679, 0.6931, 0.6324], ["O", 0.7011, 0.6376, 0.675], ["O", 0.84, 0.9375, 0.8086], ["O", 0.9161, 0.9357, 0.7496], ["O", 0.3759, 0.5171, 0.7079], ["Ti", 0.0816, 0.6829, 0.7451], ["O", 0.7382, 0.0349, 0.7675], ["O", 0.1833, 0.86, 0.9622], ["O", 0.4864, 0.1807, 0.8017], ["O", 0.0172, 0.5312, 0.6212], ["O", 0.4871, 0.9957, 0.6228], ["O", 0.5025, 0.5137, 0.6262], ["Ti", 0.4255, 0.4755, 0.821], ["O", 0.3498, 0.1613, 0.9611], ["Ti", 0.8349, 0.859, 0.8874], ["Ba", 0.062, 0.7423, 0.9156], ["O", 0.2005, 0.0168, 0.6735], ["O", 0.9826, 0.2861, 0.8499], ["Ti", 0.129, 0.7542, 0.8234], ["Ba", 0.8339, 0.1927, 0.7132], ["O", 0.4267, 0.8672, 0.7907], ["O", 0.3293, 0.1664, 0.6226], ["Ba", 0.0999, 0.1136, 0.8441], ["Ba", 0.2669, 0.0163, 0.7717], ["O", 0.5565, 0.8836, 0.8433], ["Ti", 0.9227, 0.0541, 0.7738], ["O", 0.7341, 0.739, 0.8584], ["Ba", 0.1898, 0.507, 0.869], ["O", 0.6714, 0.3099, 0.6249], ["Ti", 0.6729, 0.6592, 0.6392], ["O", 0.7281, 0.3686, 0.712], ["Ba", 0.3537, 0.9134, 0.6929], ["O", 0.9697, 0.4772, 0.7445], ["O", 0.0192, 0.5029, 0.9638], ["Ti", 0.8877, 0.3855, 0.9364], ["Ti", 0.5781, 0.3552, 0.7896], ["O", 0.607, 0.4834, 0.8175], ["Ti", 0.4177, 0.7516, 0.8184], ["O", 0.2388, 0.6787, 0.7283], ["Ti", 0.3485, 0.0035, 0.9484], ["O", 0.8768, 0.2123, 0.9612], ["O", 0.7032, 0.2166, 0.86], ["Ti", 0.3469, 0.603, 0.7359], ["O", 0.7202, 0.369, 0.9597], ["O", 0.844, 0.4985, 0.9167], ["O", 0.5003, 0.02, 0.7382], ["Ba", 0.2753, 0.4894, 0.6587], ["O", 0.7591, 0.3873, 0.7829], ["O", 0.2849, 0.7645, 0.8416], ["O", 0.7972, 0.95, 0.9192], ["Ti", 0.2029, 0.5165, 0.9431], ["Ba", 0.0013, 0.4136, 0.7943], ["Ba", 0.709, 0.7033, 0.7686], ["O", 0.6769, 0.8149, 0.6254], ["O", 0.0159, 0.0089, 0.6249], ["Ba", 0.3356, 0.3154, 0.9212], ["O", 0.8452, 0.2252, 0.9102], ["O", 0.1541, 0.6804, 0.6682], ["O", 0.256, 0.4776, 0.7632], ["O", 0.3509, 0.3811, 0.8521], ["Ti", 0.7063, 0.8544, 0.8347], ["O", 0.3032, 0.5566, 0.819], ["Ti", 0.8095, 0.8238, 0.9484], ["O", 0.1684, 0.8564, 0.6207], ["Ba", 0.9514, 0.8724, 0.6986], ["O", 0.3432, 0.967, 0.9125], ["O", 0.5218, 0.7591, 0.7463], ["O", 0.3698, 0.3536, 0.7923], ["O", 0.8161, 0.6445, 0.6231], ["Ti", 0.9318, 0.1298, 0.9322], ["Ba", 0.4824, 0.3503, 0.7047], ["Ti", 0.9634, 0.1843, 0.6479], ["O", 0.1871, 0.362, 0.9611], ["O", 0.8143, 0.9999, 0.865], ["Ba", 0.4444, 0.0494, 0.8481], ["O", 0.3196, 0.6787, 0.6227], ["Ba", 0.7393, 0.4835, 0.8626], ["O", 0.1731, 0.9311, 0.8273], ["Ti", 0.2103, 0.2874, 0.7654], ["O", 0.0695, 0.193, 0.9094], ["O", 0.5851, 0.4176, 0.9083], ["Ti", 0.6398, 0.1381, 0.6379], ["Ti", 0.5523, 0.9308, 0.7603], ["O", 0.8442, 0.6876, 0.9633], ["O", 0.6222, 0.1281, 0.6739], ["O", 0.1277, 0.2928, 0.6251], ["Ti", 0.79, 0.4589, 0.7442], ["O", 0.9233, 0.0704, 0.6769], ["O", 0.7712, 0.7115, 0.9156], ["Ti", 0.8339, 0.1834, 0.8712], ["O", 0.066, 0.4855, 0.9161], ["O", 0.6589, 0.8083, 0.965], ["Ba", 0.5069, 0.8249, 0.9244], ["O", 0.3179, 0.6774, 0.9627], ["O", 0.331, 0.5563, 0.9157], ["Ba", 0.8506, 0.4843, 0.6632], ["O", 0.0073, 0.9068, 0.8846], ["O", 0.9628, 0.997, 0.9605], ["O", 0.1449, 0.8509, 0.7297], ["O", 0.885, 0.6498, 0.7397], ["O", 0.5987, 0.4368, 0.7535], ["O", 0.9812, 0.3273, 0.6682], ["Ti", 0.1797, 0.0214, 0.6374], ["O", 0.0135, 0.2316, 0.757], ["O", 0.5485, 0.4944, 0.9608], ["O", 0.2746, 0.2222, 0.7402]]}, "structure_after_r2scan": {"lattice_angstrom": [[9.567, 5.524, 0.0], [-9.567, 5.524, 0.0], [0.0, 0.0, 47.94]], "sites_fractional": [["Ga", 0.995, 0.4972, 0.5831], ["Ga", 0.1646, 0.8377, 0.5814], ["Ga", 0.9981, 0.9983, 0.5862], ["Ga", 0.1585, 0.3246, 0.5871], ["Ga", 0.333, 0.6651, 0.5845], ["Ga", 0.3333, 0.1686, 0.5847], ["Ga", 0.4972, 0.4988, 0.5871], ["Ga", 0.6661, 0.8315, 0.5867], ["Ga", 0.4933, 0.9939, 0.5839], ["Ga", 0.6642, 0.3291, 0.587], ["Ga", 0.8299, 0.6617, 0.5847], ["Ga", 0.8278, 0.1615, 0.5845], ["N", 0.1656, 0.6679, 0.5712], ["N", 0.3325, 0.002, 0.5705], ["N", 0.1642, 0.1645, 0.5717], ["N", 0.3271, 0.4937, 0.5733], ["N", 0.4997, 0.83, 0.5718], ["N", 0.501, 0.3347, 0.573], ["N", 0.6629, 0.6638, 0.5719], ["N", 0.8324, 0.9976, 0.5723], ["N", 0.6626, 0.1629, 0.5717], ["N", 0.8273, 0.4943, 0.5714], ["N", 0.9943, 0.831, 0.5714], ["N", 0.9956, 0.3295, 0.5722], ["Ga", 0.167, 0.6668, 0.5306], ["Ga", 0.334, 0.0012, 0.5303], ["Ga", 0.1662, 0.1665, 0.5314], ["Ga", 0.3326, 0.4983, 0.532], ["Ga", 0.5007, 0.8329, 0.5312], ["Ga", 0.5009, 0.3343, 0.5319], ["Ga", 0.6657, 0.6662, 0.5316], ["Ga", 0.8332, 0.9992, 0.5315], ["Ga", 0.6665, 0.1669, 0.5312], ["Ga", 0.8316, 0.499, 0.5311], ["Ga", 0.9982, 0.8332, 0.5308], ["Ga", 0.9999, 0.3324, 0.5313], ["N", 0.0, 0.5, 0.5177], ["N", 0.1667, 0.8333, 0.5177], ["N", 0.0, 0.0, 0.5177], ["N", 0.1667, 0.3333, 0.5177], ["N", 0.3333, 0.6667, 0.5177], ["N", 0.3333, 0.1667, 0.5177], ["N", 0.5, 0.5, 0.5177], ["N", 0.6667, 0.8333, 0.5177], ["N", 0.5, 0.0, 0.5177], ["N", 0.6667, 0.3333, 0.5177], ["N", 0.8333, 0.6667, 0.5177], ["N", 0.8333, 0.1667, 0.5177], ["Ga", 0.0, 0.5, 0.4769], ["Ga", 0.1667, 0.8333, 0.4769], ["Ga", 0.0, 0.0, 0.4769], ["Ga", 0.1667, 0.3333, 0.4769], ["Ga", 0.3333, 0.6667, 0.4769], ["Ga", 0.3333, 0.1667, 0.4769], ["Ga", 0.5, 0.5, 0.4769], ["Ga", 0.6667, 0.8333, 0.4769], ["Ga", 0.5, 0.0, 0.4769], ["Ga", 0.6667, 0.3333, 0.4769], ["Ga", 0.8333, 0.6667, 0.4769], ["Ga", 0.8333, 0.1667, 0.4769], ["N", 0.1667, 0.6667, 0.4636], ["N", 0.3333, 1.0, 0.4636], ["N", 0.1667, 0.1667, 0.4636], ["N", 0.3333, 0.5, 0.4636], ["N", 0.5, 0.8333, 0.4636], ["N", 0.5, 0.3333, 0.4636], ["N", 0.6667, 0.6667, 0.4636], ["N", 0.8333, 1.0, 0.4636], ["N", 0.6667, 0.1667, 0.4636], ["N", 0.8333, 0.5, 0.4636], ["N", 0.0, 0.8333, 0.4636], ["N", 1.0, 0.3333, 0.4636], ["Ga", 0.1667, 0.6667, 0.4227], ["Ga", 0.3333, 1.0, 0.4227], ["Ga", 0.1667, 0.1667, 0.4227], ["Ga", 0.3333, 0.5, 0.4227], ["Ga", 0.5, 0.8333, 0.4227], ["Ga", 0.5, 0.3333, 0.4227], ["Ga", 0.6667, 0.6667, 0.4227], ["Ga", 0.8333, 1.0, 0.4227], ["Ga", 0.6667, 0.1667, 0.4227], ["Ga", 0.8333, 0.5, 0.4227], ["Ga", 0.0, 0.8333, 0.4227], ["Ga", 1.0, 0.3333, 0.4227], ["N", 0.0, 0.5, 0.4094], ["N", 0.1667, 0.8333, 0.4094], ["N", 0.0, 0.0, 0.4094], ["N", 0.1667, 0.3333, 0.4094], ["N", 0.3333, 0.6667, 0.4094], ["N", 0.3333, 0.1667, 0.4094], ["N", 0.5, 0.5, 0.4094], ["N", 0.6667, 0.8333, 0.4094], ["N", 0.5, 0.0, 0.4094], ["N", 0.6667, 0.3333, 0.4094], ["N", 0.8333, 0.6667, 0.4094], ["N", 0.8333, 0.1667, 0.4094], ["Ga", 0.0, 0.5, 0.3686], ["Ga", 0.1667, 0.8333, 0.3686], ["Ga", 0.0, 0.0, 0.3686], ["Ga", 0.1667, 0.3333, 0.3686], ["Ga", 0.3333, 0.6667, 0.3686], ["Ga", 0.3333, 0.1667, 0.3686], ["Ga", 0.5, 0.5, 0.3686], ["Ga", 0.6667, 0.8333, 0.3686], ["Ga", 0.5, 0.0, 0.3686], ["Ga", 0.6667, 0.3333, 0.3686], ["Ga", 0.8333, 0.6667, 0.3686], ["Ga", 0.8333, 0.1667, 0.3686], ["N", 0.1667, 0.6667, 0.3552], ["N", 0.3333, 1.0, 0.3552], ["N", 0.1667, 0.1667, 0.3552], ["N", 0.3333, 0.5, 0.3552], ["N", 0.5, 0.8333, 0.3552], ["N", 0.5, 0.3333, 0.3552], ["N", 0.6667, 0.6667, 0.3552], ["N", 0.8333, 1.0, 0.3552], ["N", 0.6667, 0.1667, 0.3552], ["N", 0.8333, 0.5, 0.3552], ["N", 0.0, 0.8333, 0.3552], ["N", 1.0, 0.3333, 0.3552], ["H", 0.3333, 1.0, 0.3339], ["H", 0.1667, 0.1667, 0.3339], ["H", 0.3333, 0.5, 0.3339], ["H", 0.5, 0.8333, 0.3339], ["H", 0.6667, 0.6667, 0.3339], ["H", 0.6667, 0.1667, 0.3339], ["H", 0.8333, 0.5, 0.3339], ["H", 0.0, 0.8333, 0.3339], ["H", 1.0, 0.3333, 0.3339], ["Ga", 0.0017, 0.5016, 0.0015], ["Ga", 0.1684, 0.8353, 0.001], ["Ga", 0.999, 0.0024, 0.9991], ["Ga", 0.1709, 0.3378, 0.9998], ["Ga", 0.3331, 0.6694, 0.0006], ["Ga", 0.3376, 0.1684, 0.9993], ["Ga", 0.5077, 0.5016, 0.9982], ["Ga", 0.6647, 0.8317, 0.0035], ["Ga", 0.5045, 0.0013, 0.0007], ["Ga", 0.6719, 0.3364, 0.9982], ["Ga", 0.837, 0.6681, 0.0018], ["Ga", 0.84, 0.1731, 0.999], ["N", 0.1671, 0.6692, 0.0143], ["N", 0.3371, 0.0025, 0.0137], ["N", 0.1683, 0.1678, 0.0118], ["N", 0.3406, 0.5035, 0.0125], ["N", 0.4994, 0.8338, 0.0143], ["N", 0.5041, 0.3336, 0.0126], ["N", 0.6692, 0.6661, 0.0145], ["N", 0.8339, 0.0035, 0.0133], ["N", 0.6717, 0.1701, 0.0123], ["N", 0.8349, 0.5013, 0.0139], ["N", 0.0028, 0.8389, 0.0134], ["N", 0.0049, 0.3357, 0.0141], ["Ga", 0.1666, 0.6671, 0.0545], ["Ga", 0.3339, 0.0006, 0.0541], ["Ga", 0.167, 0.1668, 0.0535], ["Ga", 0.3349, 0.5005, 0.0535], ["Ga", 0.4992, 0.8333, 0.0547], ["Ga", 0.5009, 0.3335, 0.0534], ["Ga", 0.6663, 0.6653, 0.0546], ["Ga", 0.8341, 0.0015, 0.0541], ["Ga", 0.6677, 0.1677, 0.0535], ["Ga", 0.8331, 0.4997, 0.0543], ["Ga", 0.0005, 0.8344, 0.0542], ["Ga", 0.0007, 0.3334, 0.0543], ["N", 0.0, 0.5, 0.0675], ["N", 0.1667, 0.8333, 0.0675], ["N", 0.0, 0.0, 0.0675], ["N", 0.1667, 0.3333, 0.0675], ["N", 0.3333, 0.6667, 0.0675], ["N", 0.3333, 0.1667, 0.0675], ["N", 0.5, 0.5, 0.0675], ["N", 0.6667, 0.8333, 0.0675], ["N", 0.5, 0.0, 0.0675], ["N", 0.6667, 0.3333, 0.0675], ["N", 0.8333, 0.6667, 0.0675], ["N", 0.8333, 0.1667, 0.0675], ["Ga", 0.0, 0.5, 0.1083], ["Ga", 0.1667, 0.8333, 0.1083], ["Ga", 0.0, 0.0, 0.1083], ["Ga", 0.1667, 0.3333, 0.1083], ["Ga", 0.3333, 0.6667, 0.1083], ["Ga", 0.3333, 0.1667, 0.1083], ["Ga", 0.5, 0.5, 0.1083], ["Ga", 0.6667, 0.8333, 0.1083], ["Ga", 0.5, 0.0, 0.1083], ["Ga", 0.6667, 0.3333, 0.1083], ["Ga", 0.8333, 0.6667, 0.1083], ["Ga", 0.8333, 0.1667, 0.1083], ["N", 0.1667, 0.6667, 0.1217], ["N", 0.3333, 1.0, 0.1217], ["N", 0.1667, 0.1667, 0.1217], ["N", 0.3333, 0.5, 0.1217], ["N", 0.5, 0.8333, 0.1217], ["N", 0.5, 0.3333, 0.1217], ["N", 0.6667, 0.6667, 0.1217], ["N", 0.8333, 1.0, 0.1217], ["N", 0.6667, 0.1667, 0.1217], ["N", 0.8333, 0.5, 0.1217], ["N", 0.0, 0.8333, 0.1217], ["N", 1.0, 0.3333, 0.1217], ["Ga", 0.1667, 0.6667, 0.1625], ["Ga", 0.3333, 1.0, 0.1625], ["Ga", 0.1667, 0.1667, 0.1625], ["Ga", 0.3333, 0.5, 0.1625], ["Ga", 0.5, 0.8333, 0.1625], ["Ga", 0.5, 0.3333, 0.1625], ["Ga", 0.6667, 0.6667, 0.1625], ["Ga", 0.8333, 1.0, 0.1625], ["Ga", 0.6667, 0.1667, 0.1625], ["Ga", 0.8333, 0.5, 0.1625], ["Ga", 0.0, 0.8333, 0.1625], ["Ga", 1.0, 0.3333, 0.1625], ["N", 0.0, 0.5, 0.1759], ["N", 0.1667, 0.8333, 0.1759], ["N", 0.0, 0.0, 0.1759], ["N", 0.1667, 0.3333, 0.1759], ["N", 0.3333, 0.6667, 0.1759], ["N", 0.3333, 0.1667, 0.1759], ["N", 0.5, 0.5, 0.1759], ["N", 0.6667, 0.8333, 0.1759], ["N", 0.5, 0.0, 0.1759], ["N", 0.6667, 0.3333, 0.1759], ["N", 0.8333, 0.6667, 0.1759], ["N", 0.8333, 0.1667, 0.1759], ["Ga", 0.0, 0.5, 0.2167], ["Ga", 0.1667, 0.8333, 0.2167], ["Ga", 0.0, 0.0, 0.2167], ["Ga", 0.1667, 0.3333, 0.2167], ["Ga", 0.3333, 0.6667, 0.2167], ["Ga", 0.3333, 0.1667, 0.2167], ["Ga", 0.5, 0.5, 0.2167], ["Ga", 0.6667, 0.8333, 0.2167], ["Ga", 0.5, 0.0, 0.2167], ["Ga", 0.6667, 0.3333, 0.2167], ["Ga", 0.8333, 0.6667, 0.2167], ["Ga", 0.8333, 0.1667, 0.2167], ["N", 0.1667, 0.6667, 0.2301], ["N", 0.3333, 1.0, 0.2301], ["N", 0.1667, 0.1667, 0.2301], ["N", 0.3333, 0.5, 0.2301], ["N", 0.5, 0.8333, 0.2301], ["N", 0.5, 0.3333, 0.2301], ["N", 0.6667, 0.6667, 0.2301], ["N", 0.8333, 1.0, 0.2301], ["N", 0.6667, 0.1667, 0.2301], ["N", 0.8333, 0.5, 0.2301], ["N", 0.0, 0.8333, 0.2301], ["N", 1.0, 0.3333, 0.2301], ["H", 0.3333, 1.0, 0.2513], ["H", 0.1667, 0.1667, 0.2513], ["H", 0.3333, 0.5, 0.2513], ["H", 0.5, 0.8333, 0.2513], ["H", 0.6667, 0.6667, 0.2513], ["H", 0.6667, 0.1667, 0.2513], ["H", 0.8333, 0.5, 0.2513], ["H", 0.0, 0.8333, 0.2513], ["H", 1.0, 0.3333, 0.2513], ["O", 0.9538, 0.5617, 0.8398], ["O", 0.0822, 0.6692, 0.7839], ["O", 0.8036, 0.1365, 0.6237], ["Ti", 0.6742, 0.4912, 0.9368], ["O", 0.0537, 0.0811, 0.7913], ["O", 0.5255, 0.6508, 0.8155], ["O", 0.4918, 0.9861, 0.9622], ["Ti", 0.1573, 0.6822, 0.6326], ["O", 0.7065, 0.6536, 0.6745], ["O", 0.7833, 0.8886, 0.8069], ["O", 0.86, 0.8974, 0.7483], ["O", 0.3562, 0.4874, 0.7095], ["Ti", 0.0431, 0.6397, 0.7451], ["O", 0.698, 0.0139, 0.7672], ["O", 0.1811, 0.8551, 0.9626], ["O", 0.4462, 0.1321, 0.8024], ["O", 0.0036, 0.5261, 0.6209], ["O", 0.4855, 0.9887, 0.6221], ["O", 0.5026, 0.5158, 0.6259], ["Ti", 0.3851, 0.4251, 0.8232], ["O", 0.3447, 0.1548, 0.9606], ["Ti", 0.815, 0.8288, 0.8874], ["Ba", 0.0513, 0.7256, 0.9185], ["O", 0.2038, 0.0145, 0.675], ["O", 0.9472, 0.2428, 0.8485], ["Ti", 0.0933, 0.7071, 0.8232], ["Ba", 0.8243, 0.1833, 0.7126], ["O", 0.4022, 0.8334, 0.7962], ["O", 0.3256, 0.1599, 0.623], ["Ba", 0.0759, 0.0797, 0.8443], ["Ba", 0.2204, 0.9709, 0.7735], ["O", 0.5144, 0.8202, 0.8489], ["Ti", 0.8725, 0.0133, 0.7738], ["O", 0.7217, 0.7031, 0.8583], ["Ba", 0.1528, 0.4598, 0.8704], ["O", 0.6668, 0.3003, 0.6254], ["Ti", 0.6737, 0.6645, 0.6388], ["O", 0.6901, 0.3417, 0.7118], ["Ba", 0.3308, 0.8824, 0.6952], ["O", 0.9287, 0.4348, 0.7442], ["O", 0.0088, 0.498, 0.9634], ["Ti", 0.8729, 0.3714, 0.9367], ["Ti", 0.5445, 0.3073, 0.791], ["O", 0.5652, 0.4331, 0.8187], ["Ti", 0.3826, 0.703, 0.8219], ["O", 0.1944, 0.6274, 0.7272], ["Ti", 0.3442, 0.9964, 0.9479], ["O", 0.8673, 0.2039, 0.9606], ["O", 0.668, 0.1691, 0.8596], ["Ti", 0.3106, 0.5645, 0.737], ["O", 0.7111, 0.3606, 0.96], ["O", 0.8293, 0.4845, 0.9163], ["O", 0.4399, 0.9779, 0.7429], ["Ba", 0.2827, 0.4854, 0.6586], ["O", 0.7223, 0.3417, 0.7835], ["O", 0.2427, 0.7151, 0.8432], ["O", 0.7897, 0.9358, 0.9184], ["Ti", 0.1911, 0.5073, 0.9435], ["Ba", 0.9623, 0.3733, 0.7959], ["Ba", 0.6619, 0.6605, 0.7682], ["O", 0.6761, 0.8187, 0.6246], ["O", 0.0191, 0.0042, 0.6247], ["Ba", 0.321, 0.305, 0.9211], ["O", 0.8275, 0.2057, 0.9092], ["O", 0.1401, 0.6662, 0.6683], ["O", 0.2225, 0.4355, 0.7638], ["O", 0.3157, 0.3372, 0.8553], ["Ti", 0.6698, 0.805, 0.8362], ["O", 0.2661, 0.5082, 0.8209], ["Ti", 0.8009, 0.8159, 0.9485], ["O", 0.1672, 0.8508, 0.6211], ["Ba", 0.9391, 0.8671, 0.699], ["O", 0.3324, 0.9496, 0.9122], ["O", 0.4777, 0.7294, 0.7485], ["O", 0.3123, 0.2956, 0.7963], ["O", 0.8135, 0.644, 0.6228], ["Ti", 0.9192, 0.1181, 0.9312], ["Ba", 0.4306, 0.2916, 0.7073], ["Ti", 0.9612, 0.1876, 0.6479], ["O", 0.1789, 0.3543, 0.9611], ["O", 0.7853, 0.9607, 0.8644], ["Ba", 0.4091, 0.999, 0.8487], ["O", 0.3093, 0.6674, 0.6228], ["Ba", 0.7099, 0.443, 0.8629], ["O", 0.1317, 0.8825, 0.8274], ["Ti", 0.1645, 0.2415, 0.7672], ["O", 0.0554, 0.1805, 0.9079], ["O", 0.5684, 0.3989, 0.909], ["Ti", 0.6348, 0.1272, 0.6386], ["Ti", 0.5112, 0.8998, 0.7636], ["O", 0.8424, 0.6839, 0.9631], ["O", 0.6097, 0.1039, 0.6744], ["O", 0.1247, 0.2944, 0.6251], ["Ti", 0.7499, 0.4204, 0.7449], ["O", 0.9334, 0.0759, 0.6768], ["O", 0.7459, 0.6908, 0.9167], ["Ti", 0.8034, 0.1439, 0.8709], ["O", 0.0487, 0.4665, 0.9168], ["O", 0.6522, 0.804, 0.9651], ["Ba", 0.4961, 0.8102, 0.9237], ["O", 0.3101, 0.669, 0.9626], ["O", 0.3137, 0.5438, 0.9154], ["Ba", 0.8367, 0.4795, 0.6639], ["O", 0.9886, 0.8791, 0.8856], ["O", 0.9556, 0.9903, 0.9601], ["O", 0.1078, 0.8081, 0.7295], ["O", 0.8472, 0.6113, 0.7424], ["O", 0.5554, 0.3885, 0.7554], ["O", 0.9646, 0.3245, 0.6676], ["Ti", 0.1792, 0.0146, 0.6384], ["O", 0.9749, 0.1949, 0.758], ["O", 0.5397, 0.4899, 0.9607], ["O", 0.2248, 0.1727, 0.7418]]}, "definitions": "The barrier for holes is the channel's valence edge less the insulator's, and that for electrons is the insulator's conduction edge less the channel's. By our own rule, the glass's valence edge passes over one filled level for every 20 anions, which in oxides usually puts it 0.2 to 0.7 eV under the highest, and with nitrogen can put it further. Its conduction edge passes over up to as many empty levels that are spread over fewer than ten atoms.", "run_times": ["r²SCAN and HSE06 on the channel's crystal (4 atoms): 11 s on 16 vCPUs (Intel Xeon).", "melt, quench and vibrations of the glass with PET-MAD, 6 runs (99 atoms): 2,505 to 2,643 s each on 4 vCPUs (AMD EPYC).", "r²SCAN relaxation of the glass in the DFT code, 6 runs (99 atoms): 275 to 1,051 s each on 16 vCPUs (Intel Xeon).", "levels of the glass in the DFT code, once with HSE06 and twice with dielectric-dependent PBE0, 6 runs (99 atoms): 404 to 877 s each on 16 vCPUs (Intel Xeon).", "melt and quench of the insulator on the channel with PET-MAD, 10 runs (281 atoms): 1,150 to 4,694 s each on 16 vCPUs (AMD EPYC).", "r²SCAN relaxation of the stack in the DFT code, 10 runs (371 atoms): 563 to 2,045 s each on 16 vCPUs (Intel Xeon)."]}